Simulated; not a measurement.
{"formula": "Ca2Mg5Si8O22(OH)2", "space_group": "C2/m", "property": "relaxed structure and ground state", "method": {"name": "revPBE", "program": "dft", "in_general": "The crystal is relaxed with density functional theory in a plane-wave PAW code, using revPBE, a GGA functional, with spin. DFT starts from a learned potential's guess (PET-MAD or PET-OMat) where that lies near the starting structure, and from the starting structure too where the guess goes far. A few collinear magnetic orders are tried wherever a moment survives, and the relaxation keeps the starting symmetry unless such an order lowers it. All this is at 0 K, for perfectly ordered crystals, without zero-point energy, spin–orbit coupling, a Hubbard U or long-range dispersion forces."}, "values": {"volume_Å3_per_atom": 11.89, "density_g_per_cm3": 2.77, "formation_energy_eV_per_atom": -2.592, "band_gap_eV": 4.89, "least_direct_gap_eV": 4.89, "magnetic_order": "none"}, "structure": {"cell": {"a": 10.131, "b": 18.4, "c": 5.387, "beta": 103.85}, "sites": [["Ca", "4g", 0, 0.2785, 0], ["Mg", "2c", 0, 0, 0.5], ["Mg", "4g", 0, 0.0884, 0], ["Mg", "4h", 0, 0.1789, 0.5], ["H", "4i", 0.2042, 0, 0.26], ["Si", "8j", 0.2145, 0.3294, 0.7027], ["Si", "8j", 0.2262, 0.4159, 0.2118], ["O", "4i", 0.1061, 0, 0.2121], ["O", "4i", 0.3285, 0, 0.7887], ["O", "8j", 0.1088, 0.0873, 0.715], ["O", "8j", 0.1189, 0.1733, 0.2216], ["O", "8j", 0.1317, 0.2548, 0.7062], ["O", "8j", 0.1603, 0.3689, 0.4147], ["O", "8j", 0.1619, 0.3806, 0.9247]], "relaxed_in": "revPBE", "starting_structure": "a measured one from the Crystallography Open Database", "before_relaxation": {"space_group": "C2/m", "cell": {"a": 9.836, "b": 18.045, "c": 5.275, "beta": 104.75}, "sites": [["Ca", "4g", 0, 0.278, 0], ["Mg", "2c", 0, 0, 0.5], ["Mg", "4g", 0, 0.0878, 0], ["Mg", "4h", 0, 0.1765, 0.5], ["H", "4i", 0.196, 0, 0.264], ["Si", "8j", 0.2116, 0.3289, 0.6953], ["Si", "8j", 0.2194, 0.4161, 0.2028], ["O", "4i", 0.1085, 0, 0.2155], ["O", "4i", 0.3377, 0, 0.7928], ["O", "8j", 0.1119, 0.0857, 0.718], ["O", "8j", 0.1187, 0.1709, 0.2244], ["O", "8j", 0.1351, 0.2519, 0.7069], ["O", "8j", 0.1534, 0.3656, 0.3995], ["O", "8j", 0.156, 0.3812, 0.9109]]}}, "measured": ["Measured at an unlisted temperature: a = 9.836 Å, b = 18.045 Å, c = 5.275 Å and β = 104.75° (Merli et al., American Mineralogist 85, 532, 2000; COD 9002334). The relaxed volume is 7.7% larger. In the measured cell, the relaxed fractional coordinates put every atom within 0.11 Å of its measured place."], "notes_on_the_results": {"notes": ["Relaxed Ca₂Mg₅Si₈O₂₂(OH)₂: space group C2/m, 41 atoms in the primitive cell, 11.89 Å³ per atom, 2.77 g/cm³", "Neighbours: Ca has 8 O (6 at 2.34 to 2.59 and 2 at 2.94 Å). Mg1, Mg2 and Mg3 have 6 O at 2.06 to 2.19 Å [MgO₆ octahedron, angles 79 to 98°]. H has 1 O at 0.97 Å, and faces 1 O at 2.82 Å (O–H···O 117°, beyond van der Waals contact). Si1 and Si2 have 4 O at 1.61 to 1.70 Å [SiO₄ tetrahedron, angles 102 to 119°]. O1 has 1 H at 0.97 Å and 3 Mg (1 at 2.09 and 2 at 2.13 Å). O2 has 2 Si at 1.64 Å (141° apart). O3 has 1 Si at 1.62 Å and 3 Mg (1 at 2.09, 1 at 2.13 and 1 at 2.19 Å). O4 has 1 Si at 1.64 Å, 2 Mg at 2.14 and 2.15 Å and 1 Ca at 2.44 Å. O5 has 1 Si at 1.61 Å, 1 Mg at 2.06 Å and 1 Ca at 2.34 Å. O6 has 2 Si at 1.65 and 1.68 Å (138° apart) and 1 Ca at 2.94 Å. O7 has 2 Si at 1.66 and 1.70 Å (139° apart) and 1 Ca at 2.59 Å. The shortest Si–Si distance is 3.09 Å, Ca–Si 3.13 Å, Mg–Mg 3.15 Å, Mg–Si 3.23 Å and Ca–Mg 3.26 Å.", "Formation energy: −2.592 eV per atom, from fcc Ca (space group Fm-3m), hcp Mg (space group P6_3/mmc), H₂ molecules, Si (space group Fd-3m) and O₂ molecules.", "Magnetism: no moments survive from a start with parallel spins.", "Band gap (revPBE): 4.89 eV, direct, at Γ."]}, "run_times": {"this_calculation": ["The learned potential PET-MAD, first guess at the structure, which DFT may not use (41 atoms): 13 s on 4 vCPUs (AMD EPYC).", "revPBE single point, 2 runs (41 atoms): 16 s (90 k-points) and 21 s (24 k-points, spin-polarised) on 16 vCPUs (Intel Xeon).", "revPBE relaxation (41 atoms, 24 k-points, 7 steps): 8 s on 16 vCPUs (AMD EPYC).", "revPBE single point with band energies (41 atoms, 20 k-points, bands at 56 k-points): 13 s on 16 vCPUs (AMD EPYC).", "revPBE single point with band energies (41 atoms, 20 k-points, bands at 6 k-points): 38 s on 4 vCPUs (Intel Xeon).", "Together these used 19 vCPU-minutes."]}}